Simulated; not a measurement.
{"formula": "Mg2Ga2Se4S", "space_group": "P-3m1", "property": "band gap under pressure", "method": {"name": "r²SCAN+rVV10, from cells of slightly less and more volume with the shape and atoms relaxed, at 0 K", "program": "dft", "known_error": "In our tests of r²SCAN on nine mostly stiff crystals without moments, the gap's dE/d ln V was on average 1.0 eV from the measured one and its dE/dP 7 meV per GPa, though a soft crystal's error per GPa can be many times that."}, "notes": ["Its molecules, chains or layers are only weakly bound to one another, so the modulus, and any slope per GPa, is rough.", "The remaining notes are on the crystal's structure and ground state.", "The gap in r²SCAN+rVV10 is typically 20 to 30% too narrow, by our tests."], "values": {"gap_slope_with_pressure_meV_per_GPa": 59.7, "gap_slope_with_log_volume_eV": -2.3, "least_direct_gap_slope_with_log_volume_eV": -2.3, "hydrostatic_bulk_modulus_GPa": 38.6}, "structure": {"cell": {"a": 3.838, "c": 15.874}, "sites": [["Mg", "2d", "1/3", "2/3", 0.0936], ["Ga", "2d", "1/3", "2/3", 0.6725], ["Se", "2d", "1/3", "2/3", 0.3966], ["Se", "2d", "1/3", "2/3", 0.8175], ["S", "1a", 0, 0, 0]], "relaxed_in": "r²SCAN+rVV10", "starting_structure": "a calculated one, made by putting other elements into a structure from the Materials Project or the Crystallography Open Database and relaxing it with the learned potential PET-OMat"}, "ground_state": {"method": "r²SCAN+rVV10", "program": "dft", "energy_above_hull_meV_per_atom": 21, "band_gap_eV": 1.15, "magnetic_order": "none"}, "notes_on_the_results": {"notes": ["With 2% less and more volume (steps of 0.02 in ln V), and the shape and atoms relaxed, the pressure changes by +0.88 and −0.67 GPa, which is a bulk modulus of 38.6 GPa. Each 1% of volume changes a by 0.22% and c by 0.57%.", "The r²SCAN+rVV10 gap changes by +51 meV when squeezed and by −41 meV when stretched, so dE/d ln V is −2.30 eV and dE/dP is 59.7 meV per GPa.", "The gap stays direct, so the least direct gap has nearly the same slope."]}, "run_times": {"this_property": ["r²SCAN+rVV10 relaxation in a fixed cell, 7 runs (9 atoms, 225 k-points): from 11 s (4 steps) to 14 s (5 steps) on 16 vCPUs (AMD EPYC), summing to 84 s.", "r²SCAN+rVV10 single point with band energies, 3 runs (9 atoms, 72 k-points, bands at 33 k-points): 11 to 13 s each on 4 vCPUs (AMD EPYC), summing to 35 s.", "Together these used 25 vCPU-minutes."]}}